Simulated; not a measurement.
{"formula": "MoNi6Zn", "space_group": "Pmm2", "property": "plasma frequency and Fermi velocity", "method": {"name": "r²SCAN", "program": "The DFT code and BoltzTraP2 26.3.1", "known_error": "In our tests on 28 metals, its plasma frequencies missed the measured ones by 13% in the median and were mostly too high, most of all in the magnets Fe and FeSn, at 1.7 and 2.6 times the measured."}, "notes": ["BoltzTraP2 interpolated the bands from 378 irreducible k-points. The sums over the Fermi surface are at 300 K, without spin–orbit coupling. The plasma frequency is Drude's, unscreened. All electrons are taken to have one mean free path λ, which isn't calculated. Correlations that make electrons heavier are left out."], "structure": {"cell": {"a": 4.09, "b": 5.035, "c": 4.377}, "sites": [["Mo", "1a", 0, 0, 0], ["Ni", "1b", 0, 0.5, 0.0113], ["Ni", "1c", 0.5, 0, 0.6549], ["Ni", "2g", 0, 0.2504, 0.4999], ["Ni", "2h", 0.5, 0.2528, 0.1667], ["Zn", "1d", 0.5, 0.5, 0.6683]], "relaxed_in": "r²SCAN", "starting_structure": "a calculated one, made by putting other elements into a structure from the Materials Project or the Crystallography Open Database and relaxing it with the learned potential PET-OMat"}, "values": {"plasma_frequency_eV": 2.66, "rms_fermi_velocity_1e5_m_per_s": 2.02, "resistivity_times_mean_free_path_1e-16_ohm_m2": 15.6, "lowest_plasma_frequency_eV": 2.36, "highest_plasma_frequency_eV": 3.0, "resistivity_times_mean_free_path_along_best_axis_1e-16_ohm_m2": 14.1, "resistivity_times_mean_free_path_along_worst_axis_1e-16_ohm_m2": 16.8}, "ground_state": {"method": "r²SCAN", "program": "dft", "energy_above_hull_meV_per_atom": 55, "magnetic_order": "none"}, "notes_on_the_results": {"notes": ["The plasma frequency is 3.00 eV along b, 2.58 along a and 2.36 along c, with a root mean square of 2.66. On their own k-mesh, these sums have 0.75 states per eV and atom at the Fermi level.", "The resistivity times λ is 14.1 × 10⁻¹⁶ Ω m² along b, 16.2 along a and 16.8 along c, with a harmonic mean of 15.6.", "The remaining notes are on the crystal's structure and ground state.", "The crystal lies 55 meV per atom above another structure of this formula, one from OQMD in space group P4/mmm."]}, "run_times": {"this_property": ["r²SCAN single point with band energies (8 atoms, 490 k-points, bands at 144 k-points): 55 s on 4 vCPUs (Intel Xeon).", "r²SCAN single point with band energies, 2 runs (8 atoms, 490 k-points): 26 s (bands at 378 k-points) and 38 s (bands at 320 k-points) on 16 vCPUs.", "BoltzTraP2, band interpolation and Boltzmann transport, 2 runs (8 atoms, 8 bands): 6 s (378 irreducible k-points) and 8 s (144 irreducible k-points) on 4 vCPUs (AMD EPYC).", "Together these used 22 vCPU-minutes."]}}